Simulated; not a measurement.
{"formula": "YCuIn", "space_group": "P6_3/mmc", "property": "plasma frequency and Fermi velocity", "method": {"name": "r²SCAN", "program": "The DFT code and BoltzTraP2 26.3.1", "known_error": "In our tests on 28 metals, its plasma frequencies missed the measured ones by 13% in the median and were mostly too high, most of all in the magnets Fe and FeSn, at 1.7 and 2.6 times the measured."}, "notes": ["BoltzTraP2 interpolated the bands from 308 irreducible k-points. The sums over the Fermi surface are at 300 K, without spin–orbit coupling. The plasma frequency is Drude's, unscreened. All electrons are taken to have one mean free path λ, which isn't calculated. Correlations that make electrons heavier are left out."], "structure": {"cell": {"a": 4.581, "c": 7.115}, "sites": [["Y", "2a", 0, 0, 0], ["Cu", "2c", "1/3", "2/3", 0.25], ["In", "2d", "1/3", "2/3", 0.75]], "relaxed_in": "r²SCAN", "starting_structure": "a calculated one from the Open Quantum Materials Database"}, "values": {"plasma_frequency_eV": 4.68, "rms_fermi_velocity_1e5_m_per_s": 6.07, "resistivity_times_mean_free_path_1e-16_ohm_m2": 14.3, "lowest_plasma_frequency_eV": 4.06, "highest_plasma_frequency_eV": 5.72, "resistivity_times_mean_free_path_along_best_axis_1e-16_ohm_m2": 9.41, "resistivity_times_mean_free_path_along_worst_axis_1e-16_ohm_m2": 19.2}, "ground_state": {"method": "r²SCAN", "program": "dft", "energy_above_hull_meV_per_atom": 56, "magnetic_order": "none"}, "notes_on_the_results": {"notes": ["The plasma frequency is 4.06 eV in the ab plane and 5.72 along c, with a root mean square of 4.68. On their own k-mesh, these sums have 0.49 states per eV and atom at the Fermi level.", "The resistivity times λ is 19.2 × 10⁻¹⁶ Ω m² in the ab plane and 9.41 along c, with a harmonic mean of 14.3.", "The remaining notes are on the crystal's structure and ground state.", "The crystal lies 56 meV per atom above another structure of this formula, one from the Materials Project in space group P-62m."]}, "run_times": {"this_property": ["r²SCAN single point with band energies, 2 runs (6 atoms, 486 k-points): 7 s (bands at 56 k-points) and 11 s (bands at 120 k-points) on 4 vCPUs (AMD EPYC).", "r²SCAN single point with band energies, 3 runs (6 atoms, 486 k-points): from 5 s (bands at 308 k-points) to 7 s (bands at 320 k-points) on 16 vCPUs (AMD EPYC), summing to 18 s.", "BoltzTraP2, band interpolation and Boltzmann transport, 3 runs (6 atoms, 6 bands): from 7 s (308 irreducible k-points) to 9 s (120 irreducible k-points) on 4 vCPUs (Intel Xeon), summing to 24 s.", "Together these used 7.6 vCPU-minutes."]}}